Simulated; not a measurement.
{"formula": "Ca2AgAu", "space_group": "P2_1/m", "property": "relaxed structure and formation energy", "method": {"name": "r²SCAN", "program": "dft", "known_error": "On alloys and other crystals with few anions or none in our tests, it missed measured formation enthalpies by 0.05 eV per atom and volumes by 1.5% on average. Its competing phases and elements may have used any of our builds. Put on one zero, their energies agreed within 0.13 meV per atom in nine of ten, but about one magnetic run in fifty ended in another state."}, "notes": ["A learned potential took the relaxation's first steps, and DFT finished it. No distortion of lower symmetry was looked for, except any that an order of spins or orbitals brings, so the crystal may be unstable against one.", "The values with spin–orbit coupling rest on a further run, with no atom moved. All the others leave it out.", "The hull is built from a list of measured and predicted phases of these elements, in the same method. Most of those were relaxed by a learned potential and then loosely by DFT, which in a few left the potential's cell as it was.", "In our tests the cohesive energies of 22 transition metals missed by 0.4 eV per atom on average, and a compound carries its elements' errors in proportion.", "The states at the Fermi level are averaged over about 0.1 eV.", "A label such as Ca1 counts that element's sites, in the structure's order.", "The formation energy is relative to fcc Ca, fcc Ag and fcc Au."], "structure": {"cell": {"a": 5.936, "b": 4.611, "c": 8.036, "beta": 109.86}, "sites": [["Ca", "2e", 0.2123, 0.25, 0.4324], ["Ca", "2e", 0.2255, 0.25, 0.9269], ["Ag", "2e", 0.6588, 0.25, 0.7868], ["Au", "2e", 0.6482, 0.25, 0.2897]], "relaxed_in": "r²SCAN", "before_relaxation": {"source": "a calculated one from the Alexandria database", "space_group": "P2_1/m", "cell": {"a": 5.975, "b": 4.723, "c": 7.93, "beta": 109.81}, "sites": [["Ca", "2e", 0.2116, 0.25, 0.4315], ["Ca", "2e", 0.2269, 0.25, 0.9266], ["Ag", "2e", 0.6633, 0.25, 0.7874], ["Au", "2e", 0.6506, 0.25, 0.2914]]}}, "values": {"formation_energy_eV_per_atom": -0.586, "energy_above_hull_meV_per_atom": 0, "cohesive_energy_eV_per_atom": 3.2, "band_gap_eV": 0.0, "states_at_fermi_level_per_eV_per_atom": 0.62, "unenhanced_sommerfeld_coefficient_mJ_per_K2_per_mol_of_atoms": 1.46, "density_g_per_cm3": 6.18, "volume_Å3_per_atom": 25.86, "magnetic_order": "none", "formation_energy_with_spin_orbit_eV_per_atom": -0.59, "band_gap_with_spin_orbit_eV": 0.0, "states_at_fermi_level_with_spin_orbit_per_eV_per_atom": 0.63, "dimensions_of_bonding": 3, "is_polar": false, "nearest_neighbours_Å": {"Ag–Au": 2.87, "Ca–Au": 3.12}, "neighbours": {"Ca1": "4 Au (2 at 3.12, 1 at 3.15 and 1 at 3.17 Å), 3 Ag (2 at 3.15 and 1 at 3.16 Å) and 7 Ca at 3.84 to 3.96 Å", "Ca2": "3 Au at 3.13 Å, 4 Ag (1 at 3.14 and 3 at 3.16 Å) and 8 Ca at 3.84 to 4.09 Å", "Ag": "2 Au at 2.87 Å and 7 Ca (1 at 3.14, 2 at 3.15 and 4 at 3.16 Å)", "Au": "2 Ag at 2.87 Å and 7 Ca at 3.12 to 3.17 Å"}, "lowest_mixture_of_other_formulas": [{"formula": "Ca4AgAu3", "space_group": "Pmm2", "share_of_atoms": 0.5, "formation_energy_eV_per_atom": -0.715, "structure_is_from": "Alexandria"}, {"formula": "Ca4Ag3Au", "space_group": "Pmm2", "share_of_atoms": 0.5, "formation_energy_eV_per_atom": -0.444, "structure_is_from": "OQMD"}], "energy_above_that_mixture_meV_per_atom": -6}, "notes_on_the_results": {"notes": ["Another structure of this formula, one from OQMD in space group Pmc2_1, is level with the crystal, and has nearly the same volume.", "No lower state came from starting with parallel or opposed spins."]}, "run_times": {"relaxation_and_ground_state": ["The learned potential PET-MAD, first guess at the structure, which DFT may not use (8 atoms): 11 s on 4 vCPUs (Intel Xeon).", "r²SCAN single point, 10 runs (8 atoms): from 11 s (200 k-points, light settings) to 97 s (160 k-points, spin-polarised, light settings) on 4 vCPUs, summing to 6.3 min.", "r²SCAN single point, 3 runs: from 12 s (8 atoms, 486 k-points) to 18 s (16 atoms, 100 k-points, spin-polarised, light settings) on 16 vCPUs, summing to 46 s.", "r²SCAN relaxation, 2 runs (8 atoms, 4 steps): 16 s (200 k-points) and 18 s (486 k-points) on 16 vCPUs.", "r²SCAN single point with band energies (8 atoms, 240 k-points, bands at 311 k-points): 13 s on 16 vCPUs (AMD EPYC).", "r²SCAN single point with density of states (8 atoms, 96 k-points, 768-point k-mesh for the density of states): 12 s on 16 vCPUs (AMD EPYC).", "r²SCAN+SOC single point with density of states (8 atoms, 96 k-points, 768-point k-mesh for the density of states): 34 s on 16 vCPUs (AMD EPYC).", "Together these used 63 vCPU-minutes."]}}